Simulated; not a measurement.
{"formula": "AcScMoO6", "space_group": "P312", "property": "effective masses", "method": {"name": "r²SCAN without spin–orbit coupling or phonons, as the bare bands' conductivity masses, averaged over each edge's carriers at 300 K", "program": "The DFT code and BoltzTraP2 26.3.1", "known_error": "In our tests against HSE06 with spin–orbit coupling, r²SCAN's mean masses were 8% off for the electrons of 12 semiconductors and 13% off for the holes of nine, which were mostly too light."}, "notes": ["A carrier's mass is the harmonic mean over directions.", "The distance to the next band is the least at one k-point, among the states within 0.1 eV of the edge.", "Spin–orbit coupling on its heavy atoms can change the masses markedly.", "The remaining notes are on the crystal's structure and ground state.", "The gap in r²SCAN is typically 20 to 30% too narrow, by our tests."], "values": {"electron_mass_mₑ": 2.7, "electron_masses_by_direction_mₑ": {"in the ab plane": 3.6, "along c": 1.8}, "electron_density_of_states_mass_mₑ": 2.5, "effective_density_of_conduction_states_at_300_K_per_cm3": 9.8e+19, "conduction_bottom_at": "Γ", "distance_to_the_next_conduction_band_eV": 0.2, "hole_mass_mₑ": 1.3, "hole_masses_by_direction_mₑ": {"in the ab plane": 1.2, "along c": 1.4}, "hole_density_of_states_mass_mₑ": 1.2, "effective_density_of_valence_states_at_300_K_per_cm3": 3.5e+19, "valence_top_at": "Γ", "distance_to_the_next_valence_band_eV": 0.3}, "structure": {"cell": {"a": 5.329, "c": 5.283}, "sites": [["Sc", "1a", 0, 0, 0], ["Ac", "1d", "1/3", "2/3", 0.5], ["Mo", "1e", "2/3", "1/3", 0], ["O", "6l", 0.3565, 0.0549, 0.7924]], "relaxed_in": "r²SCAN", "starting_structure": "a calculated one from the Alexandria database"}, "ground_state": {"method": "r²SCAN", "program": "dft", "energy_above_hull_meV_per_atom": 48, "magnetic_order": "none"}, "run_times": {"this_property": ["r²SCAN single point with band energies, 3 runs (9 atoms, 81 k-points): from 28 s (bands at 65 k-points) to 57 s (bands at 192 k-points) on 4 vCPUs (Intel Xeon), summing to 1.9 min.", "r²SCAN single point with band energies, 2 runs (9 atoms, 81 k-points, bands at 320 k-points): 24 s each on 16 vCPUs (Intel Xeon).", "BoltzTraP2, band interpolation and Boltzmann transport (9 atoms, 6 bands, 255 irreducible k-points): 8 s on 4 vCPUs (AMD EPYC).", "Together these used 21 vCPU-minutes."]}}